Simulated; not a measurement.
{"material": "amorphous Sb₄₁Ge₂₆Te₃₃", "family": "selector and phase-change alloys", "design": {"base": "Sb", "second": "Ge", "second_percent": 26, "third": "Te", "third_percent": 33, "fourth": null, "fourth_percent": 0}, "nominal_atomic_percent": {"Ge": 26.0, "Sb": 41.0, "Te": 33.0}, "method": "One cell of this glass, which learned potentials quenched from the melt and DFT then relaxed. One cell's values scatter about the glass's. The melts were cooled under a load, which was chosen to bring six trial glasses near their measured densities. So fast a quench leaves more disorder than a real glass has, and the composition may really crystallise or unmix. The cells were relaxed in r²SCAN+rVV10 at one k-point, without spin, first by VASP and then more tightly by our DFT code, which moved this cell's atoms by up to 0.26 Å. The density, the neighbours, the spectrum and HSE06's levels are our DFT code's, of the cells as it left them. The moduli, the formation energy and any dielectric constant are VASP's, of the cells as VASP had left them. A cell counts as relaxed if no force is over 0.15 eV/Å. A learned potential proposes how the ions follow a strain or a field, and directions in which it slides are pinned. That can leave one cell's modulus a fifth too high. The moduli are Voigt's averages, an upper bound. Neighbours are counted within 0.4 Å of the sum of their covalent radii but not across four-membered rings, and their means are over the atoms. The mean bond length averages each kind of bond's median. The formation energy is from the elements' crystals and molecules, whose runs had their own cutoff and k-meshes, with no correction. The electrons' responses are plain r²SCAN's. The spectrum is our DFT code's, of independent electrons on a 2×2×2 mesh, with the empty bands raised by HSE06's shift. Tauc's line is fitted where α is 100,000 to 400,000 per cm. The index is at 1550 nm, from that spectrum alone. The index leaves out the defects' absorption, below the Tauc gap or under 0.25 eV in r²SCAN. A nearly gapless cell's index can be a fifth from the others'. In plain r²SCAN this cell's gap is 0.26 eV at Γ, but it has none on the spectrum's mesh, so a gap at Γ overstates its band gap.", "check_against_measurements": {"summary": "Against measurements on chalcogenide films and glasses, this method's mean error, and its root-mean-square error in a change, were: density 3% low and 4% (32 cases, and 1 with no value); Young's modulus 14% low and 20% (32 cases); index 7% high and 11% (18 cases); dielectric constant κ 4% high and 24% (8 cases, and 2 with no value); Tauc gap 22% low and 29% (27 cases). Over amorphous materials of all sorts, they were 1% high and 2% for 50 bond lengths, and 1% high and 13% for 53 coordination numbers. Between like materials the Tauc gap did no better than predicting no change. There were too few cases to judge dielectric constant κ. No formation energy or thermal conductivity was compared. The check didn't have our DFT code's relaxation, spectra and levels, so the errors with those are untested.", "properties": {"density": {"bar": "met", "least_change_taken_as_resolved": "10%"}, "Young's modulus": {"bar": "missed, with an error in a change of 20%, against a bar of 13% and 44% for predicting no change", "least_change_taken_as_resolved": "22%"}, "refractive index": {"bar": "missed, with an error in a change of 11%, against a bar of 3.5% and 22% for predicting no change", "least_change_taken_as_resolved": "13%"}, "mean bond length": {"bar": "missed, with an error in a change of 2.7% among films, against a bar of 2% and 22% for predicting no change", "least_change_taken_as_resolved": "4%"}, "mean coordination number": {"bar": "missed, with an error in a change of 13% (15% among films), against a bar of 10% and 69% for predicting no change", "least_change_taken_as_resolved": "17%"}}, "failed": {"Tauc gap, between like materials": "an error in a change of 29%, against a bar of 9% and 24% for predicting no change"}}, "atoms_in_the_cell": {"Ge": 27, "Sb": 42, "Te": 34}, "density_g_per_cm3": 5.898, "youngs_modulus_gpa": null, "mean_coordination": 3.107, "mean_bond_length_angstrom": 2.785, "formation_energy_ev_per_atom": 0.096, "refractive_index": 5.541, "bulk_modulus_gpa": null, "shear_modulus_gpa": null, "hse06_gap_between_levels_at_gamma_ev": 0.359, "failures": ["It gave no response to a field. As VASP had left it, its gap in r²SCAN is under 0.25 eV, which is too narrow for a finite field."], "structure_from_the_learned_potential": {"cubic_cell_side_angstrom": 14.628, "positions_angstrom": {"Ge": [[5.505, 7.375, 11.816], [0.696, 0.823, 13.716], [14.492, 10.53, 13.164], [11.084, 12.698, 13.831], [10.551, 8.595, 3.224], [8.221, 2.009, 13.366], [6.269, 1.309, 4.119], [7.494, 7.067, 8.759], [4.127, 11.863, 10.688], [11.935, 2.485, 13.771], [0.138, 5.676, 8.959], [6.154, 12.124, 4.402], [8.305, 7.261, 0.045], [4.645, 0.174, 2.624], [7.563, 8.424, 12.659], [3.966, 10.563, 2.183], [10.075, 2.506, 6.173], [5.084, 3.183, 11.972], [9.927, 8.895, 0.9], [5.043, 13.888, 13.795], [6.92, 0.049, 12.424], [9.563, 2.856, 2.257], [7.2, 3.54, 3.258], [7.232, 10.801, 13.217], [4.868, 11.553, 13.071], [10.1, 5.457, 9.036], [0.203, 12.428, 11.478]], "Sb": [[3.353, 8.184, 8.252], [14.309, 14.059, 2.761], [9.777, 6.208, 4.09], [3.6, 14.17, 7.03], [5.75, 1.107, 10.329], [6.213, 6.249, 1.467], [2.082, 1.084, 8.981], [4.461, 4.421, 8.825], [11.339, 6.178, 11.435], [3.325, 10.282, 6.224], [14.223, 2.642, 5.499], [3.56, 12.683, 3.85], [9.396, 0.333, 7.562], [14.274, 5.789, 13.921], [14.017, 10.057, 1.193], [11.761, 0.858, 9.178], [2.989, 10.155, 14.346], [3.438, 1.143, 0.401], [12.184, 8.342, 14.311], [5.658, 13.051, 8.755], [3.435, 8.507, 3.899], [9.15, 5.087, 13.338], [6.277, 7.807, 3.916], [14.142, 14.521, 7.719], [13.928, 11.917, 8.979], [2.034, 3.265, 2.292], [6.593, 5.137, 10.828], [0.767, 8.046, 12.34], [6.632, 10.309, 2.49], [9.424, 10.428, 4.757], [11.413, 12.758, 10.085], [2.134, 5.802, 5.257], [12.637, 13.301, 5.484], [8.73, 7.964, 6.205], [2.349, 5.087, 14.451], [11.743, 10.714, 6.423], [8.828, 11.309, 0.696], [8.068, 2.467, 9.21], [14.551, 4.925, 3.582], [4.124, 7.44, 14.143], [12.39, 6.23, 5.503], [2.565, 6.024, 10.323]], "Te": [[11.882, 3.839, 7.626], [5.362, 1.723, 6.557], [9.275, 8.367, 10.672], [5.662, 3.052, 14.581], [9.796, 0.838, 0.54], [7.953, 4.032, 5.824], [13.046, 8.652, 3.957], [6.563, 13.66, 1.275], [8.037, 13.938, 4.515], [2.188, 10.237, 10.12], [0.279, 11.905, 4.569], [13.475, 4.042, 11.737], [8.131, 12.523, 11.456], [13.885, 2.114, 0.981], [12.122, 12.133, 1.639], [11.851, 10.453, 12.418], [5.192, 6.256, 6.84], [9.699, 11.567, 8.193], [1.322, 7.189, 1.637], [2.459, 13.915, 11.354], [2.459, 3.413, 11.743], [13.592, 8.012, 10.213], [5.741, 9.023, 9.723], [13.117, 14.292, 12.53], [11.374, 1.966, 3.953], [1.488, 13.319, 0.656], [4.281, 4.364, 3.556], [11.158, 7.676, 7.78], [11.032, 4.639, 0.807], [9.97, 2.158, 11.29], [1.67, 1.075, 4.275], [6.085, 10.764, 6.711], [0.559, 7.581, 6.995], [1.683, 3.621, 7.214]]}}, "structure_relaxed_by_dft": {"cubic_cell_side_angstrom": 14.757, "positions_angstrom": {"Ge": [[5.348, 7.452, 11.963], [0.795, 0.8, 13.832], [14.493, 10.624, 13.07], [11.201, 12.979, 13.82], [10.598, 8.493, 3.226], [8.263, 2.047, 13.501], [6.334, 1.295, 4.25], [7.536, 7.006, 8.918], [4.208, 12.046, 10.809], [12.054, 2.646, 13.903], [0.129, 5.641, 8.999], [6.21, 12.236, 4.518], [8.341, 7.339, 14.7], [4.719, 0.182, 2.705], [7.489, 8.497, 12.708], [3.958, 10.768, 2.203], [10.306, 2.595, 6.264], [5.166, 3.112, 12.293], [9.961, 8.926, 0.915], [5.153, 14.079, 13.963], [7.027, 0.054, 12.526], [9.647, 2.85, 2.294], [7.298, 3.538, 3.423], [7.247, 10.894, 13.318], [4.908, 11.751, 13.22], [10.244, 5.452, 9.142], [0.194, 12.575, 11.482]], "Sb": [[3.431, 8.174, 8.235], [14.379, 14.277, 2.75], [9.902, 6.101, 4.137], [3.662, 14.257, 7.266], [5.854, 1.056, 10.387], [6.196, 6.448, 1.313], [1.987, 0.976, 9.143], [4.546, 4.42, 9.042], [11.373, 6.283, 11.573], [3.449, 10.33, 6.255], [14.378, 2.646, 5.542], [3.609, 12.846, 3.963], [9.589, 0.48, 7.701], [14.51, 6.042, 14.23], [14.181, 10.478, 1.009], [12.06, 0.796, 9.201], [2.983, 10.412, 14.464], [3.499, 1.207, 0.485], [12.287, 8.545, 14.514], [5.785, 13.252, 8.958], [3.579, 8.617, 3.874], [9.197, 5.124, 13.461], [6.428, 8.01, 3.767], [14.259, 14.537, 7.553], [14.177, 12.002, 8.987], [2.046, 3.304, 2.31], [6.561, 5.192, 11.046], [0.803, 8.148, 12.408], [6.616, 10.558, 2.465], [9.509, 10.301, 4.813], [11.618, 12.808, 10.071], [2.106, 5.788, 5.293], [12.589, 13.274, 5.371], [8.795, 7.854, 6.271], [2.387, 4.948, 14.471], [11.849, 10.686, 6.383], [8.802, 11.332, 0.738], [8.204, 2.474, 9.382], [14.642, 4.856, 3.657], [3.872, 7.588, 14.468], [12.582, 6.418, 5.558], [2.559, 6.066, 10.369]], "Te": [[12.151, 3.939, 7.703], [5.431, 1.648, 6.699], [9.218, 8.472, 10.705], [5.48, 3.263, 0.234], [9.856, 0.847, 0.535], [8.13, 4.046, 5.985], [13.167, 8.562, 3.652], [6.654, 13.828, 1.319], [8.08, 14.046, 4.595], [2.384, 10.311, 10.146], [0.169, 12.01, 4.432], [13.444, 4.239, 12.03], [8.278, 12.631, 11.619], [14.106, 2.194, 0.864], [12.146, 12.38, 1.552], [11.836, 10.552, 12.498], [5.274, 6.138, 6.946], [9.895, 11.622, 8.19], [1.429, 7.478, 1.575], [2.474, 14.029, 11.47], [2.482, 3.497, 11.882], [13.688, 7.99, 10.321], [5.76, 8.973, 9.752], [13.327, 14.422, 12.599], [11.482, 1.973, 4.008], [1.474, 13.42, 0.735], [4.25, 4.377, 3.648], [11.157, 7.74, 7.904], [11.087, 4.696, 0.811], [10.045, 2.04, 11.481], [1.677, 1.02, 4.311], [6.219, 10.688, 6.631], [0.455, 7.59, 7.071], [1.719, 3.626, 7.228]]}}, "structure_as_vasp_had_left_it": {"cubic_cell_side_angstrom": 14.768, "positions_angstrom": {"Ge": [[5.539, 7.448, 11.975], [0.799, 0.831, 13.816], [14.488, 10.673, 13.068], [11.159, 12.984, 13.874], [10.652, 8.513, 3.235], [8.283, 1.998, 13.608], [6.347, 1.255, 4.266], [7.552, 7.043, 8.93], [4.169, 12.03, 10.826], [12.085, 2.632, 13.899], [0.131, 5.653, 9.024], [6.209, 12.221, 4.517], [8.431, 7.337, 14.709], [4.719, 0.162, 2.707], [7.614, 8.545, 12.737], [3.936, 10.721, 2.247], [10.28, 2.609, 6.284], [5.05, 3.166, 12.185], [10.012, 8.956, 0.925], [5.112, 14.002, 14.008], [6.997, 0.039, 12.616], [9.69, 2.842, 2.306], [7.298, 3.486, 3.41], [7.247, 10.916, 13.354], [4.854, 11.667, 13.245], [10.25, 5.5, 9.127], [0.156, 12.638, 11.498]], "Sb": [[3.425, 8.182, 8.27], [14.383, 14.286, 2.688], [9.963, 6.108, 4.124], [3.639, 14.282, 7.284], [5.826, 1.044, 10.471], [6.278, 6.412, 1.273], [2.021, 1.035, 9.189], [4.531, 4.43, 9.011], [11.384, 6.309, 11.567], [3.464, 10.304, 6.258], [14.357, 2.655, 5.551], [3.589, 12.846, 3.986], [9.519, 0.502, 7.729], [14.49, 6.106, 14.227], [14.177, 10.427, 0.998], [12.023, 0.821, 9.203], [2.924, 10.283, 14.514], [3.48, 1.171, 0.456], [12.293, 8.546, 14.465], [5.758, 13.254, 8.975], [3.58, 8.55, 3.898], [9.224, 5.107, 13.453], [6.441, 7.956, 3.752], [14.234, 14.574, 7.531], [14.141, 12.047, 9.001], [2.085, 3.299, 2.341], [6.619, 5.175, 10.989], [0.819, 8.211, 12.394], [6.618, 10.531, 2.461], [9.51, 10.328, 4.794], [11.575, 12.843, 10.084], [2.142, 5.763, 5.313], [12.594, 13.295, 5.354], [8.814, 7.863, 6.243], [2.378, 5.115, 14.61], [11.863, 10.699, 6.362], [8.842, 11.369, 0.743], [8.16, 2.494, 9.45], [14.668, 4.88, 3.654], [4.08, 7.56, 14.323], [12.633, 6.444, 5.557], [2.566, 6.061, 10.404]], "Te": [[12.138, 3.961, 7.703], [5.447, 1.633, 6.72], [9.265, 8.507, 10.678], [5.511, 3.175, 0.08], [9.915, 0.789, 0.596], [8.116, 4.074, 5.952], [13.208, 8.674, 3.755], [6.645, 13.773, 1.333], [8.101, 14.02, 4.596], [2.309, 10.373, 10.067], [0.206, 12.07, 4.427], [13.451, 4.251, 12.022], [8.226, 12.655, 11.631], [14.148, 2.237, 0.853], [12.167, 12.359, 1.566], [11.831, 10.59, 12.483], [5.279, 6.186, 6.948], [9.884, 11.69, 8.148], [1.377, 7.401, 1.675], [2.465, 14.05, 11.501], [2.39, 3.514, 11.896], [13.707, 8.003, 10.305], [5.75, 9.026, 9.813], [13.298, 14.47, 12.633], [11.497, 1.954, 4.05], [1.482, 13.427, 0.694], [4.311, 4.357, 3.655], [11.179, 7.784, 7.899], [11.12, 4.686, 0.796], [10.017, 2.006, 11.516], [1.662, 1.043, 4.283], [6.227, 10.724, 6.674], [0.507, 7.591, 7.07], [1.702, 3.6, 7.245]]}}, "notes_on_the_results": {"why_null": "Values of youngs_modulus_gpa, bulk_modulus_gpa and shear_modulus_gpa that aren't known to be sound are left out."}, "run_times": ["melt and quench on a learned NEP in LAMMPS, and an anneal on PET-MAD-S 1.6, 6 runs (97 to 103 atoms): 919 to 1,229 s each on 4 vCPUs (AMD EPYC).", "r²SCAN+rVV10 relaxation in our DFT code, 6 runs (97 to 103 atoms): 80 to 167 s each on 8 vCPUs (AMD EPYC).", "r²SCAN optical spectrum and HSE06 levels in our DFT code, 6 runs (97 to 103 atoms): 104 to 214 s each on 16 vCPUs (AMD EPYC, Intel Xeon)."]}